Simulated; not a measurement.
{"formula": "MgB2C2", "space_group": "Cmce", "property": "point defect", "of": {"defect": "P on C's site", "site": ["C", "8f", 0, 0.0795, 0.7696]}, "method": {"name": "HSE06 supercell at one k-point, with the atoms held where r²SCAN left them after a search in PBEsol, and corrected for its size", "program": "VASP 6.6.1, with our DFT code for the band gap and the permittivities, our DFT code for the step to the valence-band top, and pydefect 0.10.1 for the correction", "known_error": "Twenty donors' levels were 0.13 eV from measured ones on average, but the eight deeper than 0.1 eV were 0.3 off and the worst 1.2. Any check of this hybrid's levels against measurement, here or in the notes, used r²SCAN's step from the supercell's highest filled level to the valence-band top. None was repeated with the hybrid's own step, which is used here. That step is calculated in our DFT code, and is taken to be the same in VASP."}, "notes": ["Charges from +1 to −1 were calculated, in a supercell of 120 atoms whose images lie 10.3 Å apart. There, at one mean-value k-point, away from Γ, VASP relaxed twelve defect structures with PBEsol, and then, with r²SCAN, the best at each charge that the defect held. A relaxation stops, often at its first step in the second functional, once it is predicted to gain under 4 meV more in the first or 8 meV in the second, and that gain is counted. One that runs out of steps may have up to 50 meV left. The size correction (after Kumagai and Oba) uses a static permittivity of 9.4 to 14.5 by axis. Of three sites it is on the one that is lowest at a charge of +1, by 0.02 and 0.14 eV in PBEsol. Its other charges were started only there, and on another site its levels may differ.", "Only the nearest neighbours are listed, so longer bonds may be left out.", "The remaining notes are on the crystal's structure and ground state.", "The gap in r²SCAN is typically 20 to 30% too narrow, by our tests."], "caution": "Some of these results are doubtful; see the notes after them.", "structure": {"cell": {"a": 10.881, "b": 9.429, "c": 7.413}, "sites": [["Mg", "8d", 0.1523, 0, 0], ["Mg", "8f", 0, 0.221, 0.4893], ["B", "8e", 0.25, 0.0941, 0.25], ["B", "8f", 0, 0.0883, 0.2242], ["B", "16g", 0.1278, 0.1592, 0.7448], ["C", "8e", 0.25, 0.4267, 0.25], ["C", "8f", 0, 0.0795, 0.7696], ["C", "16g", 0.1245, 0.1746, 0.2238]], "relaxed_in": "r²SCAN", "starting_structure": "a calculated one from the Materials Project"}, "values": {"host_band_gap_eV": 1.89, "stable_charges": [1, 0], "further_charges_may_be_stable": true, "transition_levels": [{"charges": "+1/0", "above_valence_band_eV": null, "below_conduction_band_eV": null}]}, "ground_state": {"method": "r²SCAN", "program": "our DFT code", "energy_above_hull_meV_per_atom": 0, "magnetic_order": "none"}, "notes_on_the_results": {"notes": ["VASP then ran HSE06 on three of the defect's structures and on the perfect cell, with the atoms held. Those are the states that were stable in r²SCAN or might become so, and the hybrid hasn't tested any other charge. The valence-band top is the perfect cell's highest level, moved by HSE06's own step from its k-point to the true top, and the gap of 1.9 eV is HSE06's by our DFT code. The step from the perfect cell's highest filled level to the valence-band top is 0.09 eV, by two HSE06 runs in our DFT code on r²SCAN's structures: the perfect supercell at its one k-point, and the crystal's own cell on a k-mesh. Having only one k-point shifts that level, usually downwards through the exact exchange, and counting the step from it cancels that error.", "A carrier is widely spread in the hybrid. In so small a cell its exchange with itself and the size correction then make its level too deep, so that isn't settled.", "As the Fermi level rises through the gap, the defect's charge goes from +1 to 0. (+1/0) isn't settled, and came out 1.68 eV above the valence-band top and 0.21 eV below the conduction-band bottom. No negative state was found to be stable in the gap (though the crossing (0/−1) lies only 0.33 eV inside the conduction band).", "Counting from the valence-band top, the study from r²SCAN's energies, in the same gap, has (+1/0) at 1.77 eV.", "At a charge of +1, it has 3 B at 1.80 to 1.83 Å and 1 Mg at 2.50 Å, where C had 3 B at 1.59 Å and 1 Mg at 2.47 Å, and lies 0.3 Å off the site. At a charge of 0, with one unpaired electron, it has 3 B at 1.79 to 1.83 Å and 1 Mg at 2.49 Å, where C had 3 B at 1.59 Å and 1 Mg at 2.47 Å, and lies 0.3 Å off the site.", "At a charge of 0 a carrier has a wide orbital, which in so small a cell gains up to 0.11 eV too much by exchange with itself, so it may be bound that much less.", "At a charge of −1 the extra electrons spread widely from each of the search's usual starting structures that settled in PBEsol, whose conduction band lies too low. So four distorted starting structures were relaxed again at a k-point where that band lies 0.22 eV higher. The lowest structure that kept those electrons localised gave no such state back at the usual k-point, with its atoms held. A DX centre isn't ruled out."]}, "run_times": {"this_property": ["Our DFT code, r²SCAN single point (40 atoms, 32 k-points): 12 s on 4 vCPUs (AMD EPYC).", "Our DFT code, HSE06 single point with band energies (40 atoms, 48 k-points, bands at 3 k-points): 4.1 min on 16 vCPUs (AMD EPYC).", "Our DFT code, r²SCAN single point with band energies (40 atoms, 48 k-points, bands at 4 k-points): 7 s on 16 vCPUs (AMD EPYC).", "Our DFT code, r²SCAN DFPT Γ-point phonons, permittivity and Born charges with their ground state (40 atoms, 72 k-points, further k-points of its own for the field's response): 3.1 min on 16 vCPUs (AMD EPYC).", "pydefect, finite-size charge corrections, 14 runs: 2 to 4 s each on 4 vCPUs, summing to 37 s.", "Our DFT code, HSE06 single point of the perfect supercell for the step to the valence-band top (120 atoms, 1 k-point): 35 s on 16 vCPUs (Intel Xeon).", "Our DFT code, HSE06 single point with band edges for the step to the valence-band top (40 atoms, 64 k-points): 70 s on 16 vCPUs (Intel Xeon).", "Its runs, timed or not, include those on the perfect crystal, and the semilocal search for the defect's structures."]}}